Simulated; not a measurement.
{"formula": "TlCrBrCl2", "space_group": "P4/mmm", "property": "orbital make-up of the electronic states", "method": {"name": "r²SCAN+U+rVV10 (U = 1 eV on Cr), with Löwdin's projections of the states", "program": "our DFT code", "known_error": "In our tests on eleven compounds of Cr to Ni, VASP's U, which acts on other orbitals than our DFT code's, gave the d states 1 to 9 points more of the valence edge, in one made the lowest empty state another band's, and moved the d states' centre up by up to 0.4 eV and the anion's p down by up to 0.6 in the five where those were compared, while another choice of orbitals often changes a share by 10 to 60% of itself."}, "notes": ["Our DFT code projects the states on free atoms' orbitals, made orthogonal by Löwdin's method, and our own script averages over energy, so counts and shares are approximate.", "A shell's centre is the mean energy of the middle 80% of its filled states, over all its element's atoms, and its marks are the means around their 10% and 90% points. Its count includes its share of the bonds, so a formally empty shell has one too.", "Energies are from the Fermi level, and states are counted down to −17 eV. A shell may have gaps between its marks, so its centre is a mean and needn't be a level. Weight in a distant band can pull a mark far out, and the centre too.", "The U lowers the filled states of the shell that it acts on and raises the empty ones, so these figures depend on its size.", "Densities of states are of both spins, and are converged to about 5%, except beside narrow peaks and in dips. Those at the Fermi level are averaged over about 0.1 eV, so beside a steep edge they take in its tail.", "The rest of the states lies in shells that aren't named, such as most elements' outer s, or in no orbital, as between the atoms. Most metals' empty p shells aren't projected on, so their neighbours' counts and shares take in part of that weight.", "These states are calculated without spin–orbit coupling, which would split Br 4p and Tl 6p.", "The remaining notes are on the crystal's structure and ground state.", "r²SCAN+U+rVV10 can choose the wrong magnetic order, or give one to a crystal that really has none."], "caution": "The crystal's structure or ground state is in some doubt; see the notes after the results.", "values": {"filled_shells": {"Tl 6s": {"electrons_per_atom": 2.0, "centre_eV": -5.27, "lower_mark_eV": -6.5, "upper_mark_eV": -2.9}, "Tl 6p": {"electrons_per_atom": 0.7, "centre_eV": null, "lower_mark_eV": null, "upper_mark_eV": -2.6}, "Cr 3d": {"electrons_per_atom": 4.7, "centre_eV": -2.53, "lower_mark_eV": -5.4, "upper_mark_eV": -0.7}, "Br 4p": {"electrons_per_atom": 5.4, "centre_eV": -3.82, "lower_mark_eV": -5.8, "upper_mark_eV": -2.5}, "Cl 3p": {"electrons_per_atom": 5.5, "centre_eV": -4.3, "lower_mark_eV": -6.1, "upper_mark_eV": -2.7}}, "states_at_the_fermi_level_per_eV_per_atom": 0.16, "mean_states_per_eV_per_atom_in_ranges_from_the_fermi_level": {"−1.5 to 0 eV": 0.15, "−0.3 to 0 eV": 0.16, "0 to 0.3 eV": 0.16, "0 to 1.5 eV": 0.12}, "shares_at_the_fermi_level_percent": {"Cr 3d": 70, "Cl 3p": 12, "Br 4p": 8, "the rest": 10}, "states_at_the_fermi_level_per_eV_per_atom_of_its_element": {"Tl 6s": 0.0, "Tl 6p": 0.002, "Cr 3d": 0.57, "Br 4p": 0.065, "Cl 3p": 0.047}}, "structure": {"cell": {"a": 4.888, "c": 5.286}, "sites": [["Tl", "1a", 0, 0, 0], ["Cr", "1d", 0.5, 0.5, 0.5], ["Br", "1c", 0.5, 0.5, 0], ["Cl", "2e", 0, 0.5, 0.5]], "relaxed_in": "r²SCAN+U+rVV10 (U = 1 eV on Cr)", "starting_structure": "a calculated one from the Alexandria database"}, "ground_state": {"method": "r²SCAN+U+rVV10", "program": "our DFT code", "energy_above_hull_meV_per_atom": 23, "magnetic_order": "ferromagnetic"}, "notes_on_the_results": {"notes": ["Part of Tl 6p lies far down, among the s bands, which pull its lower mark down to −16.5 eV, and can pull its centre too, which comes out at −6.47 eV, so neither is given as a value.", "Within 1.5 eV of the Fermi level the density of states, per eV and atom and averaged over about 0.1 eV, is highest (0.53) at the lower end of that range. Within 1.5 eV of the Fermi level it is lowest (0.030) at −1.25 eV.", "The remaining notes are on the crystal's structure and ground state.", "The Cr ions lie on a symmetry axis and, by a rough count from the net moment, may have their d level partly filled, and no run started from a Jahn–Teller distortion that alternates from ion to ion. So r²SCAN+U+rVV10 could have missed a gap that needs such a distortion, or an order of the orbitals or charges.", "The electrons with a U may settle in several states, and this is the lowest that a search found in this cell.", "The crystal comes out as a metal with its U, which suits insulators: a U favours moments, and an order of charges or orbitals that would open a gap can be missed."]}, "run_times": {"this_property": ["Our DFT code, r²SCAN+U+rVV10 single point with density of states (5 atoms, 7×7×7 k-mesh, 2,548-point k-mesh for the density of states, spin-polarised): 19 s on 16 vCPUs (Intel Xeon)."]}}